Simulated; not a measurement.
{"formula": "LiGa(PO4)F", "space_group": "P-1", "property": "band gap", "method": {"name": "HSE06, without phonons or spin–orbit coupling, but for the values that name the coupling", "program": "dft"}, "values": {"band_gap_eV": 6.67, "gap_type": "direct", "valence_top_at": "Γ", "conduction_bottom_at": "Γ", "least_direct_gap_eV": 6.67, "band_gap_with_spin_orbit_eV": 6.67}, "structure": {"cell": {"a": 5.097, "b": 5.222, "c": 7.155, "alpha": 107, "beta": 108.61, "gamma": 98.35}, "sites": [["Li", "2i", 0.2729, 0.6195, 0.1959], ["Ga", "1a", 0, 0, 0], ["Ga", "1b", 0, 0, 0.5], ["P", "2i", 0.3216, 0.6441, 0.7614], ["O", "2i", 0.1152, 0.6655, 0.8826], ["O", "2i", 0.2551, 0.7909, 0.604], ["O", "2i", 0.3067, 0.3367, 0.6548], ["O", "2i", 0.3668, 0.2398, 0.0766], ["F", "2i", 0.1278, 0.934, 0.2637]], "relaxed_in": "r²SCAN", "starting_structure": "a calculated one from the Materials Project"}, "ground_state": {"method": "r²SCAN", "program": "dft", "energy_above_hull_meV_per_atom": 0, "band_gap_eV": 5.44, "magnetic_order": "none"}, "notes_on_the_results": {"notes": ["Spin–orbit coupling doesn't change the gap in r²SCAN on this structure, and so is taken not to change HSE06's."], "on_the_method": {"known_error": "In our tests on 19 crystals other than halides to which it gave over 6 eV, HSE06 missed the measured gap, mostly an edge of absorption, by 0.65 eV on average, and was usually too narrow."}}, "run_times": {"this_property": ["HSE06 single point with band energies (16 atoms, 45 k-points, bands at 9 k-points): 19 s on 16 vCPUs (Intel Xeon).", "r²SCAN+SOC single point with band energies (16 atoms, 60 k-points, with a search for the band edges over many further k-points): 14 s on 16 vCPUs (Intel Xeon).", "Together these used 8.8 vCPU-minutes.", "Of these, the runs added for a study of the band edges with spin–orbit coupling (methods run: r²SCAN+SOC) used 3.7 vCPU-minutes.", "A calculation may also rest on runs that weren't added for it."]}}